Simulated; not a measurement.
{"formula": "V4SiSb2", "space_group": "I4/mcm", "property": "magnetic ordering temperature, exchange couplings and magnons", "method": {"name": "r²SCAN linear response, with a classical Monte Carlo", "program": "The DFT code and UppASD 6.0.2"}, "notes": ["The spins are turned slightly, with all the electrons free to relax, and the energy is mapped on E = −Σ J e·e over pairs of unit vectors, so a positive J favours parallel spins.", "The Curie–Weiss temperature is much rougher than an ordering temperature, and can have the wrong sign where couplings compete.", "A coupling's neighbours are the number of such pairs that an atom of its first site has, on average.", "The values leave out spin–orbit coupling.", "The remaining notes are on the crystal's structure and ground state.", "r²SCAN can give a metal moments that are too large, or that the real one lacks, and can choose the wrong order."], "caution": "Some of these results are doubtful; see the notes after them.", "structure": {"cell": {"a": 10.024, "c": 4.718}, "sites": [["V", "16k", 0.0801, 0.2062, 0], ["Si", "4a", 0, 0, 0.25], ["Sb", "8h", 0.1483, 0.6483, 0]], "relaxed_in": "r²SCAN", "starting_structure": "a calculated one from the Materials Project"}, "values": {"neel_temperature_K": null, "mean_field_temperature_K": 1190, "curie_weiss_temperature_K": -1660, "model_keeps_the_order": true, "magnon_bandwidth_meV": 487, "fastest_magnon_speed_km_per_s": 150, "slowest_magnon_speed_km_per_s": 49, "mean_spins_with_what_they_induce_μB": {"V": 1.59}, "chief_couplings": [{"pair": "V–V", "distance_Å": 2.85, "neighbours": 2, "spins": "opposed", "J_meV": -86.8}, {"pair": "V–V", "distance_Å": 2.96, "neighbours": 2, "spins": "opposed", "J_meV": -52.0}, {"pair": "V–V", "distance_Å": 3.03, "neighbours": 1, "spins": "opposed", "J_meV": -72.2}, {"pair": "V–V", "distance_Å": 3.14, "neighbours": 2, "spins": "parallel", "J_meV": -27.1}, {"pair": "V–V", "distance_Å": 4.24, "neighbours": 2, "spins": "parallel", "J_meV": 12.7}, {"pair": "V–V", "distance_Å": 4.44, "neighbours": 1, "spins": "parallel", "J_meV": -12.8}, {"pair": "V–V", "distance_Å": 4.72, "neighbours": 2, "spins": "parallel", "J_meV": -14.4}]}, "ground_state": {"method": "r²SCAN", "program": "dft", "energy_above_hull_meV_per_atom": 8, "magnetic_order": "antiferromagnetic"}, "notes_on_the_results": {"notes": ["The state that began with all its spins parallel has lost its moments, and lies 89 meV per spin above this order in r²SCAN, which is far less than parallel spins do in the model. So its spins don't follow the model, and none of these values can be relied on.", "In this calculation it is a metal.", "All of one atom's couplings add up to: V +308 meV. In such a sum each counts as positive where it favours this order. The model fades them out between 12 and 24 Å, and each sum is of the faded ones, though the chief couplings are given whole. In the model, parallel spins lie 368 meV per spin above this order, with the structure held.", "In the model this order is stable against every small turn, so no spiral, canting or other order lies lower.", "In a classical Monte Carlo (UppASD) it orders at 608 K, against 1190 K in mean field. In two directions or three the order has next to no stiffness against a slow twist, since its couplings are weak there, or cancel. The Monte Carlo's figure then rests on what little holds the order together, and on the shape of the sample that was simulated, so it isn't given as a value. Whether and where the real crystal orders would also depend on quantum fluctuations and on the anisotropy, which is left out.", "The magnons are from linear spin-wave theory without anisotropy. The higher magnons would be broadened by the electrons' spin flips.", "The response is on a k-mesh of 375 points, with a smearing of 0.1 eV.", "A metal's distant couplings converge slowly. In our test on 142 metals of up to 16 atoms, by the force theorem, a k-mesh 1.5 times as fine, with the couplings faded out by 36 Å, changed the mean-field temperature by a median 1%. It changed those stiffnesses and magnon speeds that we would give as values by a median 3%, and one in ten by over 14%, and it reversed the order's stability against small turns in 9 of the metals."]}, "run_times": {"this_property": ["r²SCAN single point (14 atoms, 81 k-points, spin-polarised, light settings): 13 s on 4 vCPUs (AMD EPYC).", "r²SCAN single point with exchange couplings (14 atoms, 375 k-points, spin-polarised): 25 min on 8 vCPUs (Intel Xeon).", "UppASD, classical Heisenberg Monte Carlo temperature scan with the model's ground state and spin waves (8 spins and 7,736 couplings per cell, supercells of some thousands of spins): 7.6 min on 4 vCPUs (Intel Xeon).", "Together these used 3.9 vCPU-hours."]}}